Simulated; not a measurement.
{"formula": "NpTaO5", "space_group": "C2/c", "property": "refractive index and optical absorption", "method": {"name": "r²SCAN by independent particles, moved to HSE06's gap, without excitons, local fields, phonons or spin–orbit coupling", "program": "dft", "known_error": "We have no test on magnets, and in our tests on 54 other crystals with direct gaps over 1.2 eV, it missed the refractive index measured below the gap by 3% on average."}, "notes": ["Spin–orbit coupling, which is left out, splits a partly filled f shell, and may change the gap and this spectrum markedly.", "The onsets share the error of HSE06's gap. We have no test on such magnets, and in our tests on four magnetic dioxides of actinides HSE06 missed the measured gap by 0.3 eV on average.", "The remaining notes are on the crystal's structure and ground state.", "A partly filled 5f shell has several states in r²SCAN, and a calculation can end in one that is up to 0.1 eV per atom above the lowest, with another gap and another ranking of the magnetic orders.", "The ground state's moments on neptunium are the spins alone, without the orbital moments that spin–orbit coupling brings. The real moments on neptunium, and their order, may be quite different, or they may vanish.", "r²SCAN puts the filled 5f levels of neptunium too high and the empty ones too low, so the real gap may be much wider than r²SCAN's, as it was by 1.5 to 2 eV in our tests of three dioxides.", "With spin–orbit coupling a gap in r²SCAN is usually too narrow, so it needn't be nearer the real one than the gap without.", "r²SCAN can choose the wrong magnetic order, or give one to a crystal that really has none."], "caution": "Some of these results are doubtful; see the notes after them.", "structure": {"cell": {"a": 8.781, "b": 6.474, "c": 7.608, "beta": 115.69}, "sites": [["Np", "4e", 0, 0.4611, 0.25], ["Ta", "4a", 0, 0, 0], ["O", "4e", 0, 0.0734, 0.25], ["O", "8f", 0.0119, 0.2968, 0.9676], ["O", "8f", 0.2461, 0.4719, 0.3689]], "relaxed_in": "r²SCAN", "starting_structure": "a calculated one from the Alexandria database"}, "values": {"refractive_index_at_long_wavelengths": 2.14, "electronic_permittivity": 4.57, "refractive_index_at_589_nm": 2.2, "refractive_index_at_589_nm_by_polarisation": {"at 18° from b": 2.14, "at 17° from c": 2.15, "nearly perpendicular to the bc plane": 2.3}, "birefringence_at_long_wavelengths": 0.155, "birefringence_at_589_nm": 0.158, "abbe_number": 23, "onset_of_direct_absorption_at_1_per_μm_eV": 3.49, "onset_above_band_gap_eV": 0.15, "onset_of_direct_absorption_at_10_per_μm_eV": 3.56, "direct_absorption_at_589_nm_per_μm": 0, "efficiency_of_an_ideal_solar_cell_0.5_μm_thick_by_direct_absorption_percent": 1.3}, "ground_state": {"method": "r²SCAN", "program": "dft", "energy_above_hull_meV_per_atom": 19, "magnetic_order": "antiferromagnetic"}, "notes_on_the_results": {"notes": ["Every transition is moved up by 2.02 eV, which makes the least direct gap 3.39 eV, as in HSE06. The band gap in HSE06 is 3.34 eV, and without phonons nothing is absorbed between the two.", "The transition across r²SCAN's least direct gap is forbidden or nearly so: its Kane energy 2|p|²/m is under 0.01 eV. No transition at that point up to 3.0 eV higher has a mean Kane energy of 1 eV.", "Some polarisation reaches 1 per μm at 3.47 eV, and at 3.99 eV all of them do, a spread of 0.52 eV. The first polarisation lies at 18° from c and the last at 44° from a, 90° apart.", "Up to 10 eV, the mean ε₂, smoothed by 0.1 eV, has peaks of 1.3 at 3.7 eV, 0.35 at 4.6 eV and 5.9 at 8.1 eV.", "The shift exceeds the gap that it corrects, so the strength of the absorption near the edge is uncertain. Where that absorption is strong, the index is uncertain too, even at long wavelengths. In a magnet one shift for all transitions is crude, and those within an ion's own shell, which colour many such crystals, are missing. Its magnetic order, with its orbitals, has less symmetry than the given structure, and so adds to any difference between polarisations. Domains, or warmth, would average that part out. With Np, spin–orbit coupling could lower the edge by anything from almost nothing to about 1.2 eV, and no value from this spectrum is corrected for that. If p, d or f levels of Np form a band edge, spin–orbit coupling mixes them, which can brighten a weak or forbidden transition, though not one that parity forbids, and can shrink the spread between polarisations. r²SCAN misplaces the f levels of Np, so the transitions from or to them are unreliable.", "The remaining notes are on the crystal's structure and ground state.", "In its magnetic order, a distortion shifts atoms by up to 0.03 Å, which is averaged out in the structure that is given."]}, "run_times": {"this_property": ["HSE06 single point with band energies, 2 runs (28 atoms, 24 k-points, bands at 6 k-points, spin-polarised): 52 to 79 min each on 16 vCPUs (Intel Xeon).", "PBEsol+U single point, 2 runs (28 atoms, 8 k-points, spin-polarised): 31 s to 5.4 min each on 4 vCPUs (AMD EPYC).", "PBEsol+U search for the lowest filling of the orbitals (28 atoms, 8 k-points, spin-polarised, light settings): 6.7 min on 4 vCPUs (AMD EPYC).", "r²SCAN single point with independent-particle optics, 2 runs (28 atoms, 120 k-points, spin-polarised): 3.1 min (1 k-point for the optics, 104 empty bands) and 79 min (152 empty bands, k·p interpolation between the k-points) on 16 vCPUs (Intel Xeon).", "Together these used 58 vCPU-hours."]}}